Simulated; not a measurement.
{"formula": "AgInSe2", "space_group": "I-42d", "property": "point defect", "of": {"defect": "interstitial Se"}, "method": {"name": "r²SCAN+rVV10 supercell at one k-point, searched from several starting structures in PBEsol, corrected for its size, and set against HSE06's band edges", "program": "VASP 6.6.1, with our DFT code for the band edges and the permittivity, and pydefect 0.10.1 for the correction", "known_error": "This sort of defect wasn't checked systematically, but donors' levels deeper than 0.1 eV were 0.4 eV from measured ones on average, and anion vacancies' 0.6 eV; formation energies were 0.5 eV off for Schottky and Frenkel pairs, nearly all in halides, and a like calculation of neutral oxygen vacancies was 0.8 eV off."}, "notes": ["Each charge's spin was chosen in PBEsol, at a k-point that splits degenerate levels, so a higher one may be the true one. Only its likeliest places were calculated, so a lower one may have been missed. Only the nearest neighbours are listed, so longer bonds may be left out.", "The remaining notes are on the crystal's structure and ground state.", "r²SCAN+rVV10 puts Cu's and Ag's filled d levels too high, so such a compound's gap is typically 0.6 to 1.1 eV too narrow, and can close."], "caution": "Some of these results are doubtful; see the notes after them.", "values": {"stable_charges": null, "transition_levels": null, "formation_energy_with_fermi_level_at_valence_band_top_eV": null, "formation_energy_with_fermi_level_in_mid_gap_eV": null}, "structure": {"cell": {"a": 6.117, "c": 11.803}, "sites": [["Ag", "4a", 0, 0, 0], ["In", "4b", 0, 0, 0.5], ["Se", "8d", 0.2555, 0.25, 0.125]], "relaxed_in": "r²SCAN+rVV10", "starting_structure": "a measured one from the Crystallography Open Database"}, "ground_state": {"method": "r²SCAN+rVV10", "program": "our DFT code", "energy_above_hull_meV_per_atom": 0, "magnetic_order": "none"}, "notes_on_the_results": {"notes": ["Charges from +2 to −2 were calculated, in a supercell of 48 atoms whose images lie 11.3 Å apart. There, at one mean-value k-point, away from Γ, VASP relaxed 16 defect structures with PBEsol, and then, with r²SCAN+rVV10, the best at each charge that the defect held. A relaxation stops, often at its first step in the second functional, once it is predicted to gain under 4 meV more in the first or 8 meV in the second, and that gain is counted. One that runs out of steps may have up to 50 meV left. The size correction (after Kumagai and Oba) uses a static permittivity of 10.5 to 11.1 by axis, from our DFT code's perturbation theory with r²SCAN. That functional gives this crystal a direct gap of only 0.41 eV, so the permittivity is a rough one, from a coarse k-mesh that avoids the points of high symmetry.", "The band edges are HSE06's, by our DFT code, 0.9 eV apart. Aligned by the mean electrostatic potential, HSE06's valence-band top lies 0.35 eV below r²SCAN+rVV10's, and its conduction-band bottom 0.24 eV above r²SCAN+rVV10's, whose gap is 0.35 eV with the supercell's settings. Unless it is said below, a deep level stays put while those edges move, so its depth changes by that edge's shift.", "The defect's levels aren't settled, since at a charge of −2 the whole cell rearranged. Started from the same rearrangement, the perfect supercell gains nothing that matters in PBEsol, so the rearrangement is the defect's own, and reaches too far for this cell.", "The study goes on without counting those runs of the defect, so none of the numbers below is settled. As the Fermi level rises through the gap, the defect's charge goes from +1 to 0. (+1/0) lies 0.17 eV above the valence-band top and 0.76 eV below the conduction-band bottom.", "At a charge of 0, it has 1 Se at 2.39 Å, 1 In at 2.53 Å and 1 Ag at 2.84 Å, and one Se atom has moved 0.9 Å away from it. At a charge of +1, with one unpaired electron and 59% of the atoms' spin on two Se and one Ag, it has 1 Se at 2.38 Å, 1 Ag at 2.61 Å and 1 In at 2.61 Å, and one Se atom has moved 0.8 Å away from it.", "Formation energy, not settled: 1.31 eV with the Fermi level in mid-gap (1.14 eV at the valence-band top and 1.31 eV at the conduction-band bottom), under the conditions of growth that favour the defect most, with a chemical potential, counted from the element at 0 K, of 0.00 eV for Se, in equilibrium with elemental Se. Under the conditions that favour it least, it costs 0.59 eV more.", "At a charge of +1 the defect can capture an electron from the conduction-band bottom, which frees 0.76 eV. Its luminescence isn't settled, since its levels aren't, so these numbers are only for information. The atoms then move, by 8.0 amu^½ Å in mass-weighted distance, and give 0.31 eV to phonons, so the emission peaks at 0.45 eV. Of that relaxation, 0.06 eV is the correction for the cell's size, mostly for the ions' polarisation beyond it. The motion and its forces are only those within the cell. By the forces that set off that motion, the phonons' mean energy is 15 meV, and so the Huang–Rhys factor is 20. That makes the band 0.16 eV wide at half its height in the cold, and 0.30 eV at 300 K. The two states' parabolas cross 0.16 eV up, which is the classical barrier to capture without light. Any error in HSE06's gap passes into these energies.", "At a charge of −2 at least one starting structure didn't settle, or rearranged the whole cell, and is left out.", "These further numbers aren't settled. Another state at a charge of −2 isn't counted, since the whole cell rearranged. If it is counted, then by r²SCAN+rVV10's own states, at +2, +1, 0, −1 and −2, the uncounted state at a charge of −2 misses being stable by 1.01 eV."]}, "run_times": {"this_property": ["Our DFT code, r²SCAN single point, 2 runs (8 atoms): 8 s (75 k-points) and 14 s (200 k-points) on 4 vCPUs.", "Our DFT code, r²SCAN single point with band energies, 3 runs (8 atoms, 5×5×5 k-mesh): from 10 s (bands at 3 k-points) to 20 s (bands at 70 k-points) on 4 vCPUs (AMD EPYC), summing to 40 s.", "Our DFT code, HSE06 single point, 2 runs (8 atoms, 75 k-points): 35 to 37 s each on 16 vCPUs (AMD EPYC).", "Our DFT code, r²SCAN DFPT permittivity and Born charges with their ground state (8 atoms, 75 k-points): 2.3 min on 16 vCPUs (AMD EPYC).", "Our DFT code, r²SCAN DFPT Γ-point phonons with their ground state (8 atoms, 75 k-points): 11 min on 16 vCPUs (AMD EPYC).", "pydefect, finite-size charge corrections, 17 runs: 2 to 4 s each on 4 vCPUs, summing to 44 s.", "Its runs, timed or not, include those on the perfect crystal, and any on an element, but not those behind its hull of competing phases."]}}